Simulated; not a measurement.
{"formula": "CsLiY2O4", "space_group": "Cmcm", "property": "band gap", "method": {"name": "HSE06, without phonons or spin–orbit coupling, but for the values that name the coupling", "program": "dft", "known_error": "In our tests on crystals other than halides to which it gave 4 to 6 eV, HSE06 missed 14 measured band gaps by 0.4 eV on average, nearly always too narrow, and 28 edges of absorption by as much, either way."}, "notes": ["HSE06's band edges were sought on its k-mesh, at points where the ground state's bands lie at or near their edges, and where its own levels pointed to a narrower gap. So a place that symmetry doesn't fix is usually taken from those bands, and is only rough.", "Coordinates of k are in the reciprocal axes of the conventional cell."], "structure": {"cell": {"a": 3.497, "b": 11.867, "c": 11.723}, "sites": [["Cs", "4c", 0, 0.0986, 0.25], ["Li", "4c", 0, 0.8164, 0.25], ["Y", "8f", 0, 0.3641, 0.0582], ["O", "4a", 0, 0, 0], ["O", "4c", 0, 0.3901, 0.25], ["O", "8f", 0, 0.2469, 0.5963]], "relaxed_in": "r²SCAN", "starting_structure": "a calculated one from the Alexandria database"}, "values": {"band_gap_eV": 5.1, "gap_type": "indirect", "valence_top_at": "near k = (0, 1, 0.33)", "conduction_bottom_at": "zone-boundary point k = (0, 1, 0)", "least_direct_gap_eV": 5.14, "least_direct_gap_at": "zone-boundary point k = (0, 1, 0)", "band_gap_with_spin_orbit_eV": 5.11}, "ground_state": {"method": "r²SCAN", "program": "dft", "energy_above_hull_meV_per_atom": 0, "band_gap_eV": 4.13, "magnetic_order": "none"}, "notes_on_the_results": {"notes": ["At their nearest, the two edges' k-points lie 0.18 Å⁻¹ apart.", "The gap with spin–orbit coupling is HSE06's, plus the 0.01 eV that the coupling adds to the gap in r²SCAN on this structure."]}, "run_times": {"this_property": ["HSE06 single point with band energies (16 atoms, 24 k-points, bands at 8 k-points): 28 s on 16 vCPUs (Intel Xeon).", "r²SCAN+SOC single point with band energies (16 atoms, 48 k-points, with a search for the band edges over many further k-points): 29 s on 16 vCPUs (Intel Xeon).", "Together these used 15 vCPU-minutes.", "Of these, the runs added for a study of the band edges with spin–orbit coupling (methods run: r²SCAN+SOC) used 7.7 vCPU-minutes.", "A calculation may also rest on runs that weren't added for it."]}}